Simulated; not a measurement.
{"formula": "Cu4AgAl3", "space_group": "Pmma", "property": "optical response and colour of a metal", "method": {"name": "r²SCAN", "program": "dft", "known_error": "In our tests on 21 metals, its reflectance near 633 nm missed the measured one by 4 percentage points in the median, but by 19 to 28 in copper, TiN and AuAl₂, and in an earlier test by 38 in VN."}, "notes": ["The spectrum is that of independent particles, without local fields or spin–orbit coupling. The free electrons' damping isn't calculated, but taken as 0.1 eV. The transitions between bands are smeared by 0.1 eV, and their lifetimes, which would smooth peaks and dips, are left out.", "A reflectance is a flat surface's at normal incidence, and the colour is that of its mirror reflection in daylight. They and ε are means over polarisations. The film is free-standing and has that mean ε, and the sunlight is AM1.5G. The sphere is far smaller than the wavelength, and a value for a range is a mean over photon energy. The dip is the lowest clear local minimum from 390 to 750 nm, and its place is only rough.", "r²SCAN puts the filled d bands of Cu too high, so any transitions from them begin too low, in a true metal by some tenths of an eV.", "The lowest plasmon is taken as the first energy at which ε₁ rises through zero with an ε₂ under 2, or under 5 if that zero is sharp. The strongest peak of energy loss can lie far higher. Over 8 eV ε₁ often grazes zero, so the plasmon can be many eV wide, and another zero could have counted. Its energy hasn't been tested against measurement."], "structure": {"cell": {"a": 8.532, "b": 5.547, "c": 4.494}, "sites": [["Cu", "4g", 0, 0.2615, 0], ["Cu", "4k", 0.25, 0.2646, 0.3645], ["Ag", "2c", 0, 0, 0.5], ["Al", "2d", 0, 0.5, 0.5], ["Al", "2e", 0.25, 0, 0.8933], ["Al", "2f", 0.25, 0.5, 0.8789]], "relaxed_in": "r²SCAN", "starting_structure": "a calculated one from the Alexandria database"}, "values": {"unscreened_plasma_energy_of_free_electrons_eV": 6.28, "least_unscreened_plasma_energy_over_polarisations_eV": 5.46, "polarisation_of_plasmon_and_onset": "along a", "lowest_plasmon_eV": 15.54, "interband_onset_eV": null, "reflectance_percent": {"450 nm": 63, "550 nm": 61, "633 nm": 57, "650 nm": 56}, "permittivity_at_633_nm": {"ε1": -2.2, "ε2": 22}, "dip_in_reflectance": {"wavelength_nm": 670, "reflectance_percent": 54}, "interband_ε2": {"0.5 eV": 113, "0.75 eV": 58, "1 eV": 34, "1.25 eV": 17, "1.5 eV": 15, "2 eV": 22, "3 eV": 15, "5 eV": 5.5}, "plasmonic_quality_−ε1/ε2_at_633_nm": 0.1, "colour_CIELAB": {"L*": 82, "a*": -2, "b*": -2, "C*": 3}, "sunlight_absorbed_by_an_opaque_piece_percent": 30, "daylight_through_a_10_nm_film_percent": 19, "width_of_hyperbolic_range_eV": 0.0, "absorption_of_a_small_sphere_in_water_um2_per_um3": {"400 to 700 nm": 13, "700 to 1350 nm": 5.0}, "mean_interband_ε2_from_800_to_2500_nm": 41}, "ground_state": {"method": "r²SCAN", "program": "dft", "energy_above_hull_meV_per_atom": 45, "magnetic_order": "none"}, "notes_on_the_results": {"notes": ["The free electrons' plasma energy is 6.28 eV (7.1 along a, 6.1 along b and 5.5 along c). The plasmon is given for light polarised along a, where the crystal conducts best. With the transitions between bands, the lowest plasmon lies at 15.54 eV, where that polarisation's ε₁ rises through zero and ε₂, with the free electrons' part, is 0.86.", "Up to 8 eV, the mean ε₂ of the transitions between bands has a local peak of 23 at 2.2 eV. For light polarised along a, the ε₂ of the transitions between bands is already over 1 at 0.3 eV, the lowest energy that is looked at, so no onset is given. A clear window, in which it stays under 1 just above the plasmon, is looked for only where the plasmon lies under 5 eV.", "At 633 nm, by axis, ε is −4.0 + 23i along a, 3.4 + 18i along b and −6.1 + 25i along c. Depending on the polarisation, it reflects 59% along a, 49% along b and 62% along c, a contrast of 13 points.", "Between 0.5 and 5 eV, a small sphere of it in water absorbs with its most prominent peak at 1.69 eV, where its cross-section for each volume is 13 μm² per μm³ and ε is −4.2 + 8.4i for the polarisation that absorbs most. By 5 eV that cross-section has risen further, to 97. The sphere's plasmon needs ε₁ near −3.5 and a small ε₂.", "From 1.78 eV to 2.22 eV, ε₁ is negative for one polarisation and positive for another. But to count as hyperbolic it has to be larger in size than ε₂ in both, and no such range is 0.05 eV wide. Within that stretch it comes nearest at 1.91 eV, where ε is −3.7 + 23i along a, 3.3 + 16i along b and −5.7 + 24i along c."]}, "run_times": {"this_property": ["r²SCAN single point with independent-particle optics (16 atoms, 288 k-points, 144-point k-mesh for the optics, 173 bands, k·p interpolation between the k-points): 93 s on 4 vCPUs (AMD EPYC)."]}}